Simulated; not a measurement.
{"series": "on bare Rh(111): TaL₅ dissociates at its bond to L", "what_changes": "the ligand L", "about": "These values are gathered from the members' own records, and the series may have further members that aren't given here. A pair of members is compared in the methods that have both. The methods disagree on it if two put it in opposite orders, each by more than any stated margin, and it's otherwise too close to tell if one is within that margin. Signs are counted likewise. A percentage is null where the mean size is within the margin. Agreement between methods doesn't show that they're right.", "quantities": [{"quantity": "the barrier from the lowest earlier minimum on the surface to the saddle, in eV", "methods_and_checks": ["Plane-wave PAW DFT on slabs in the DFT code, with no zero-point terms. A learned potential proposed the structures, r²SCAN+rVV10 converged them, and any other method is a single point on those. This sort of step missed our check against measurements. Against 10 barriers from the gas to the dissociation of H₂, CH₄ and NH₃ on elemental metals, derived from experiments, r²SCAN+rVV10 was off by 0.34 eV on average (55% of their mean size), and too low in 9. Of 24 differences over 0.3 eV between those cases, r²SCAN+rVV10 had the right sign in 24, and was off by 0.26 eV (35%) on average. Most of the references are for a rigid face, where ours relaxes. That of H₂ on Ru is on the way in from the gas, where ours is a later saddle. No precursor was checked. RPBE has no dispersion term, so can put a state that dispersion binds, as it does a large adsorbed molecule, far too high. The methods' agreement is therefore also counted without it."], "members": [{"member": "Cl", "note": "Its own record lists a doubt.", "r²SCAN+rVV10": 0.07, "rev-vdW-DF2": 0.06, "RPBE": 0.02}, {"member": "NMe₂", "note": "Its own record lists a doubt.", "r²SCAN+rVV10": 0.08, "rev-vdW-DF2": 0.08, "RPBE": 0.05}], "agreement": {"margin": 0.03, "all methods but RPBE": {"on_each_member's_sign": {"agree": 2, "disagree": 0}, "on_each_pair's_order": {"agree": 0, "disagree": 0, "too_close_to_tell": 1}}, "all methods": {"on_each_member's_sign": {"agree": 1, "disagree": 0, "too_close_to_tell": 1}, "on_each_pair's_order": {"agree": 0, "disagree": 0, "too_close_to_tell": 1}}, "rev-vdW-DF2 against r²SCAN+rVV10": {"on_each_member's_sign": {"agree": 2, "disagree": 0}, "on_each_pair's_order": {"agree": 0, "disagree": 0, "too_close_to_tell": 1}, "mean_difference": -0.005, "mean_absolute_difference_as_percent_of_the_mean_size": 6.7, "mean_absolute_difference_in_changes_between_members_as_percent_of_their_mean_size": null}, "RPBE against r²SCAN+rVV10": {"on_each_member's_sign": {"agree": 1, "disagree": 0, "too_close_to_tell": 1}, "on_each_pair's_order": {"agree": 0, "disagree": 0, "too_close_to_tell": 1}, "mean_difference": -0.04, "mean_absolute_difference_as_percent_of_the_mean_size": 53.3, "mean_absolute_difference_in_changes_between_members_as_percent_of_their_mean_size": null}}}, {"quantity": "the largest rise on the whole way from the reactants to the products, any desorption included, in eV", "methods_and_checks": ["Plane-wave PAW DFT on slabs in the DFT code, with no zero-point terms. A learned potential proposed the structures, r²SCAN+rVV10 converged them, and any other method is a single point on those. This sort of step missed our check against measurements. Against 10 barriers from the gas to the dissociation of H₂, CH₄ and NH₃ on elemental metals, derived from experiments, r²SCAN+rVV10 was off by 0.34 eV on average (55% of their mean size), and too low in 9. Of 24 differences over 0.3 eV between those cases, r²SCAN+rVV10 had the right sign in 24, and was off by 0.26 eV (35%) on average. Most of the references are for a rigid face, where ours relaxes. That of H₂ on Ru is on the way in from the gas, where ours is a later saddle. No precursor was checked. RPBE has no dispersion term, so can put a state that dispersion binds, as it does a large adsorbed molecule, far too high. The methods' agreement is therefore also counted without it."], "members": [{"member": "Cl", "note": "Its own record lists a doubt.", "r²SCAN+rVV10": 0.07, "rev-vdW-DF2": 0.06, "RPBE": 0.02}, {"member": "NMe₂", "note": "Its own record lists a doubt.", "r²SCAN+rVV10": 0.08, "rev-vdW-DF2": 0.08, "RPBE": 2.48}], "agreement": {"margin": 0.03, "all methods but RPBE": {"on_each_member's_sign": {"agree": 2, "disagree": 0}, "on_each_pair's_order": {"agree": 0, "disagree": 0, "too_close_to_tell": 1}}, "all methods": {"on_each_member's_sign": {"agree": 1, "disagree": 0, "too_close_to_tell": 1}, "on_each_pair's_order": {"agree": 0, "disagree": 0, "too_close_to_tell": 1}}, "rev-vdW-DF2 against r²SCAN+rVV10": {"on_each_member's_sign": {"agree": 2, "disagree": 0}, "on_each_pair's_order": {"agree": 0, "disagree": 0, "too_close_to_tell": 1}, "mean_difference": -0.005, "mean_absolute_difference_as_percent_of_the_mean_size": 6.7, "mean_absolute_difference_in_changes_between_members_as_percent_of_their_mean_size": null}, "RPBE against r²SCAN+rVV10": {"on_each_member's_sign": {"agree": 1, "disagree": 0, "too_close_to_tell": 1}, "on_each_pair's_order": {"agree": 0, "disagree": 0, "too_close_to_tell": 1}, "mean_difference": 1.18, "mean_absolute_difference_as_percent_of_the_mean_size": 1633.3, "mean_absolute_difference_in_changes_between_members_as_percent_of_their_mean_size": null}}}, {"quantity": "the saddle's energy from the gas, in eV", "methods_and_checks": ["Plane-wave PAW DFT on slabs in the DFT code, with no zero-point terms. A learned potential proposed the structures, r²SCAN+rVV10 converged them, and any other method is a single point on those. This sort of step missed our check against measurements. Against 10 barriers from the gas to the dissociation of H₂, CH₄ and NH₃ on elemental metals, derived from experiments, r²SCAN+rVV10 was off by 0.34 eV on average (55% of their mean size), and too low in 9. Of 24 differences over 0.3 eV between those cases, r²SCAN+rVV10 had the right sign in 24, and was off by 0.26 eV (35%) on average. Most of the references are for a rigid face, where ours relaxes. That of H₂ on Ru is on the way in from the gas, where ours is a later saddle. No precursor was checked. RPBE has no dispersion term, so can put a state that dispersion binds, as it does a large adsorbed molecule, far too high. The methods' agreement is therefore also counted without it."], "members": [{"member": "Cl", "note": "Its own record lists a doubt.", "r²SCAN+rVV10": -3.47, "rev-vdW-DF2": -2.85, "RPBE": -0.63}, {"member": "NMe₂", "note": "Its own record lists a doubt.", "r²SCAN+rVV10": -2.34, "rev-vdW-DF2": -1.59, "RPBE": 2.48}], "agreement": {"margin": 0.03, "all methods but RPBE": {"on_each_member's_sign": {"agree": 2, "disagree": 0}, "on_each_pair's_order": {"agree": 1, "disagree": 0}}, "all methods": {"on_each_member's_sign": {"agree": 1, "disagree": 1}, "on_each_pair's_order": {"agree": 1, "disagree": 0}}, "rev-vdW-DF2 against r²SCAN+rVV10": {"on_each_member's_sign": {"agree": 2, "disagree": 0}, "on_each_pair's_order": {"agree": 1, "disagree": 0}, "mean_difference": 0.685, "mean_absolute_difference_as_percent_of_the_mean_size": 23.6, "mean_absolute_difference_in_changes_between_members_as_percent_of_their_mean_size": 11.5}, "RPBE against r²SCAN+rVV10": {"on_each_member's_sign": {"agree": 1, "disagree": 1}, "on_each_pair's_order": {"agree": 1, "disagree": 0}, "mean_difference": 3.83, "mean_absolute_difference_as_percent_of_the_mean_size": 131.8, "mean_absolute_difference_in_changes_between_members_as_percent_of_their_mean_size": 175.2}}}, {"quantity": "the adsorption energy, in eV", "methods_and_checks": ["Plane-wave PAW DFT on slabs in the DFT code, with no zero-point terms. A learned potential proposed the structures, r²SCAN+rVV10 converged them, and any other method is a single point on those. This sort of step missed our check against measurements. Against 10 barriers from the gas to the dissociation of H₂, CH₄ and NH₃ on elemental metals, derived from experiments, r²SCAN+rVV10 was off by 0.34 eV on average (55% of their mean size), and too low in 9. Of 24 differences over 0.3 eV between those cases, r²SCAN+rVV10 had the right sign in 24, and was off by 0.26 eV (35%) on average. Most of the references are for a rigid face, where ours relaxes. That of H₂ on Ru is on the way in from the gas, where ours is a later saddle. No precursor was checked. RPBE has no dispersion term, so can put a state that dispersion binds, as it does a large adsorbed molecule, far too high. The methods' agreement is therefore also counted without it."], "members": [{"member": "Cl", "note": "Its own record lists a doubt.", "r²SCAN+rVV10": -3.54, "rev-vdW-DF2": -2.91, "RPBE": -0.65}, {"member": "NMe₂", "note": "Its own record lists a doubt.", "r²SCAN+rVV10": -2.42, "rev-vdW-DF2": -1.67, "RPBE": 2.43}], "agreement": {"margin": 0.03, "all methods but RPBE": {"on_each_member's_sign": {"agree": 2, "disagree": 0}, "on_each_pair's_order": {"agree": 1, "disagree": 0}}, "all methods": {"on_each_member's_sign": {"agree": 1, "disagree": 1}, "on_each_pair's_order": {"agree": 1, "disagree": 0}}, "rev-vdW-DF2 against r²SCAN+rVV10": {"on_each_member's_sign": {"agree": 2, "disagree": 0}, "on_each_pair's_order": {"agree": 1, "disagree": 0}, "mean_difference": 0.69, "mean_absolute_difference_as_percent_of_the_mean_size": 23.2, "mean_absolute_difference_in_changes_between_members_as_percent_of_their_mean_size": 10.7}, "RPBE against r²SCAN+rVV10": {"on_each_member's_sign": {"agree": 1, "disagree": 1}, "on_each_pair's_order": {"agree": 1, "disagree": 0}, "mean_difference": 3.87, "mean_absolute_difference_as_percent_of_the_mean_size": 129.9, "mean_absolute_difference_in_changes_between_members_as_percent_of_their_mean_size": 175.0}}}, {"quantity": "the reaction energy, in eV", "methods_and_checks": ["Plane-wave PAW DFT on slabs in the DFT code, with no zero-point terms. A learned potential proposed the structures, r²SCAN+rVV10 converged them, and any other method is a single point on those. This sort of step missed our check against measurements. Against 10 barriers from the gas to the dissociation of H₂, CH₄ and NH₃ on elemental metals, derived from experiments, r²SCAN+rVV10 was off by 0.34 eV on average (55% of their mean size), and too low in 9. Of 24 differences over 0.3 eV between those cases, r²SCAN+rVV10 had the right sign in 24, and was off by 0.26 eV (35%) on average. Most of the references are for a rigid face, where ours relaxes. That of H₂ on Ru is on the way in from the gas, where ours is a later saddle. No precursor was checked. RPBE has no dispersion term, so can put a state that dispersion binds, as it does a large adsorbed molecule, far too high. The methods' agreement is therefore also counted without it."], "members": [{"member": "Cl", "note": "Its own record lists a doubt.", "r²SCAN+rVV10": -4.05, "rev-vdW-DF2": -3.35, "RPBE": -1.11}, {"member": "NMe₂", "note": "Its own record lists a doubt.", "r²SCAN+rVV10": -3.53, "rev-vdW-DF2": -2.69, "RPBE": 1.58}], "agreement": {"margin": 0.03, "all methods but RPBE": {"on_each_member's_sign": {"agree": 2, "disagree": 0}, "on_each_pair's_order": {"agree": 1, "disagree": 0}}, "all methods": {"on_each_member's_sign": {"agree": 1, "disagree": 1}, "on_each_pair's_order": {"agree": 1, "disagree": 0}}, "rev-vdW-DF2 against r²SCAN+rVV10": {"on_each_member's_sign": {"agree": 2, "disagree": 0}, "on_each_pair's_order": {"agree": 1, "disagree": 0}, "mean_difference": 0.77, "mean_absolute_difference_as_percent_of_the_mean_size": 20.3, "mean_absolute_difference_in_changes_between_members_as_percent_of_their_mean_size": 26.9}, "RPBE against r²SCAN+rVV10": {"on_each_member's_sign": {"agree": 1, "disagree": 1}, "on_each_pair's_order": {"agree": 1, "disagree": 0}, "mean_difference": 4.02, "mean_absolute_difference_as_percent_of_the_mean_size": 106.2, "mean_absolute_difference_in_changes_between_members_as_percent_of_their_mean_size": 417.3}}}]}